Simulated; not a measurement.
{"formula": "SrAg2ZnAl", "space_group": "Imm2", "property": "orbital make-up of the electronic states", "method": {"name": "r²SCAN, with Löwdin's projections of the states", "program": "our DFT code", "known_error": "In our tests on 61 crystals, our DFT code and VASP agreed within 0.05 eV on a centre and 1 point on a share nine times in ten, but another choice of orbitals often changes a share by 10 to 60% of itself, and typically moves a centre by 0.1 eV, or by 0.3 for an early metal's d and 0.7 for a metal's p."}, "notes": ["Our DFT code projects the states on free atoms' orbitals, made orthogonal by Löwdin's method, and our own script averages over energy, so counts and shares are approximate.", "A shell's centre is the mean energy of the middle 80% of its filled states, over all its element's atoms, and its marks are the means around their 10% and 90% points. Its count includes its share of the bonds, so a formally empty shell has one too.", "In our tests against measurement (in arXiv:1505.05245 and arXiv:2007.11150), r²SCAN put the d states of Zn and Cd 1.6 to 3.2 eV too high.", "Energies are from the Fermi level, and states are counted down to −12 eV, or −17 for Zn 3d and Al 3p. A shell may have gaps between its marks, so its centre is a mean and needn't be a level. Weight in a distant band can pull a mark far out, and the centre too.", "Densities of states are of both spins, and are converged to about 5%, except beside narrow peaks and in dips. Those at the Fermi level are averaged over about 0.1 eV, so beside a steep edge they take in its tail.", "The rest of the states lies in shells that aren't named, such as most elements' outer s, or in no orbital, as between the atoms. Most metals' empty p shells aren't projected on, so their neighbours' counts and shares take in part of that weight.", "The empty d shell of Sr is projected on for the shares, and not for the counts.", "The d shell of Sr is wide enough to take in part of the neighbours' states, so its weight at the Fermi level can be too high."], "values": {"filled_shells": {"Ag 4d": {"electrons_per_atom": 9.8, "centre_eV": -5.13, "lower_mark_eV": -5.9, "upper_mark_eV": -4.1}, "Zn 3d": {"electrons_per_atom": 10.0, "centre_eV": -7.48, "lower_mark_eV": -7.6, "upper_mark_eV": -7.1}, "Al 3p": {"electrons_per_atom": 3.0, "centre_eV": -2.33, "lower_mark_eV": -5.9, "upper_mark_eV": -0.3}}, "states_at_the_fermi_level_per_eV_per_atom": 0.38, "mean_states_per_eV_per_atom_in_ranges_from_the_fermi_level": {"−1.5 to 0 eV": 0.4, "−0.3 to 0 eV": 0.39, "0 to 0.3 eV": 0.4, "0 to 1.5 eV": 0.43}, "shares_at_the_fermi_level_percent": {"Al 3p": 40, "Sr 4d": 24, "Ag 4d": 5, "the rest": 31}, "states_at_the_fermi_level_per_eV_per_atom_of_its_element": {"Sr 4d": 0.45, "Ag 4d": 0.048, "Zn 3d": 0.009, "Al 3p": 0.75}}, "structure": {"cell": {"a": 4.465, "b": 4.372, "c": 11.231}, "sites": [["Sr", "2a", 0, 0, 0], ["Ag", "2a", 0, 0, 0.3864], ["Ag", "2b", 0, 0.5, 0.7424], ["Zn", "2a", 0, 0, 0.62], ["Al", "2b", 0, 0.5, 0.2471]], "relaxed_in": "r²SCAN", "starting_structure": "a calculated one from the Alexandria database"}, "ground_state": {"method": "r²SCAN", "program": "our DFT code", "energy_above_hull_meV_per_atom": 72, "magnetic_order": "none"}, "notes_on_the_results": {"notes": ["Within 1.5 eV of the Fermi level the density of states, per eV and atom and averaged over about 0.1 eV, is highest (0.55) at +0.45 eV. Within 1.5 eV of the Fermi level it is lowest (0.26) at −1.45 eV."]}, "run_times": {"this_property": ["Our DFT code, r²SCAN single point with density of states, 2 runs (5 atoms, 9×9×9 k-mesh, 16×16×16 k-mesh for the density of states): 31 to 34 s each on 16 vCPUs (AMD EPYC).", "Of these, the runs added for the analysis of the shells (methods run: r²SCAN) used 9.1 vCPU-minutes.", "Of these, the runs added for the analysis of the Fermi level (methods run: r²SCAN) used 8.3 vCPU-minutes.", "A calculation may also rest on runs that weren't added for it."]}}